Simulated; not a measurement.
{"material": "amorphous Ca₄₀Si₃₈Al₂₂ oxynitride with 33% N", "nominal_atomic_percent": {"Al": 9.65, "Ca": 17.55, "N": 18.52, "O": 37.6, "Si": 16.67}, "how_its_cells_were_made": "The learned potential PET-MAD-S 1.6 cooled 6 melts of about 99 atoms (starting temperature 3700 to 4300 K) at 81 to 95 K/ps, with its pressure corrected to DFT's, to 45% of their starting temperature, and then to 300 K in a few ps. VASP, in r²SCAN+rVV10 without spin, then relaxed each glass's atoms and volume at 0 K. Springs kept the hot anions from pairing. So fast a quench leaves more disorder than a real glass has, and the composition may really crystallise or unmix.", "cell": "Number 6 of 6. One cell's values scatter about the glass's.", "atoms_in_the_cell": {"Al": 10, "Ca": 17, "N": 18, "O": 37, "Si": 16}, "structure": {"method": "A learned potential's quench, last relaxed in r²SCAN+rVV10 by our DFT code.", "cubic_cell_side_angstrom": 10.926, "positions_angstrom": {"Al": [[9.81, 6.44, 5.93], [6.32, 1.31, 0.31], [10.9, 4.32, 7.9], [9.65, 9.01, 3.85], [10.71, 2.35, 3.72], [3.69, 7.82, 5.79], [10.61, 10.5, 8.75], [3.37, 8.24, 8.81], [2.1, 8.66, 0.97], [8.23, 9.69, 6.65]], "Ca": [[8.4, 1.52, 9.25], [8.37, 9.15, 10.84], [1.55, 4.8, 2.06], [3.39, 0.36, 10.22], [4.86, 7.14, 0.12], [8.9, 5.5, 3.13], [4.08, 2.01, 7.42], [7.84, 1.18, 4.04], [6.76, 7.05, 5.46], [2.41, 4.77, 5.96], [4.14, 10.67, 2.55], [0.12, 7.13, 8.94], [7.78, 5.0, 10.36], [0.2, 1.16, 0.39], [5.39, 4.13, 2.03], [1.26, 10.0, 6.23], [6.94, 3.93, 6.18]], "N": [[3.69, 2.79, 5.32], [1.26, 3.57, 0.1], [1.88, 10.42, 1.35], [1.74, 3.52, 8.19], [1.3, 3.35, 3.86], [0.25, 5.79, 6.93], [10.33, 7.25, 4.32], [9.45, 2.86, 0.2], [0.58, 9.48, 3.78], [10.34, 2.58, 7.56], [7.24, 9.19, 8.4], [5.51, 0.65, 4.53], [3.8, 2.77, 9.92], [1.47, 7.3, 2.15], [4.58, 6.28, 6.16], [6.62, 2.74, 10.11], [9.44, 0.04, 7.39], [5.26, 4.2, 8.02]], "O": [[10.39, 5.22, 1.22], [1.86, 1.13, 6.79], [9.23, 3.05, 3.03], [8.42, 5.44, 5.46], [3.77, 8.31, 1.88], [7.13, 6.95, 3.31], [6.55, 9.33, 5.93], [4.82, 0.71, 0.82], [7.45, 1.64, 1.69], [2.96, 8.61, 7.15], [6.29, 9.5, 3.21], [6.68, 8.05, 0.94], [6.68, 6.45, 7.94], [8.72, 8.88, 2.33], [4.7, 9.16, 9.65], [8.75, 9.96, 4.94], [5.37, 4.98, 10.73], [10.89, 0.95, 2.61], [6.88, 10.83, 10.28], [4.12, 6.65, 8.84], [8.73, 7.78, 6.87], [2.45, 7.31, 4.41], [3.94, 2.36, 2.93], [0.99, 0.92, 9.16], [0.48, 9.12, 8.18], [9.8, 10.69, 10.26], [10.07, 1.5, 5.07], [7.6, 4.36, 1.59], [2.3, 8.1, 10.24], [4.28, 9.09, 4.72], [7.89, 2.0, 6.4], [8.7, 7.16, 9.53], [3.74, 5.71, 2.52], [5.13, 0.32, 8.34], [6.23, 3.22, 4.11], [10.27, 4.85, 9.49], [2.23, 0.69, 3.87]], "Si": [[1.0, 1.96, 7.85], [7.8, 7.62, 8.27], [5.27, 3.66, 9.69], [8.44, 2.96, 1.56], [4.97, 2.23, 4.33], [10.56, 4.14, 0.03], [1.17, 10.79, 2.85], [2.32, 3.42, 9.77], [3.08, 7.13, 2.77], [7.15, 8.31, 2.45], [5.04, 5.85, 7.74], [5.69, 9.94, 4.73], [9.44, 1.52, 6.56], [0.86, 7.79, 3.68], [2.62, 2.34, 4.06], [5.98, 10.1, 9.08]]}}, "density": {"method": "The volume that VASP's r²SCAN+rVV10 gave after the learned potential's quench.", "known_error": "It was 4% from the measured density (root mean square) in 45 oxide glasses and dense films.", "g_per_cm3": 2.86}, "thermal_conductivity": {"method": "Calculated by the harmonic theory of Allen and Feldman, in r²SCAN+rVV10 without spin, by our plane-wave PAW DFT code. That relaxed the cell's atoms again at its volume, to 0.003 eV/Å, and found its force constants by perturbation theory, at 500 eV and Γ. They were interpolated to 4×4×4 wavevectors, with the long-ranged forces of the Born charges. A mode's diffusivity sums its couplings to the others by the heat flux, and we gave that sum's delta function a Gaussian's standard deviation of 1.3 meV, which is four spacings of the lower half of the modes. The modes have Bose–Einstein statistics, and the structure is frozen at every temperature. Anharmonicity, the long free paths of sound waves, any electrons' heat and a film's interfaces are left out.", "known_error": "It usually reads low, and it failed its check on films. For about 55 bulk oxide glasses at room temperature, it gave a median 0.8 of the measured value, and 0.65 to 1.1 for eight in ten. About a quarter of those were measured as diffusivities, which we multiplied by our own heat capacities. For 19 oxide and nitride films the median was 0.8 too, but that range was 0.5 to 1.6, and it predicted the changes between one laboratory's films no better than assuming none. In–Zn and In–Ga–Zn oxides read 0.45 to 0.75, and no oxide of Hf or Zr could be checked. Other temperatures are nearly unchecked, and the cold values can be much lower still, as Si₃N₄'s was at 100 K.", "at_300_k_w_per_m_k": 0.889, "along_x_y_and_z_at_300_k_w_per_m_k": [0.905, 0.865, 0.897], "by_temperature_w_per_m_k": {"100 K": 0.447, "150 K": 0.628, "200 K": 0.748, "250 K": 0.83, "300 K": 0.889, "400 K": 0.964, "500 K": 1.01, "600 K": 1.04}}, "dielectric_response": {"method": "Perturbation theory in r²SCAN+rVV10 by our DFT code, on a shifted 2×2×2 mesh, with the ions' part from the harmonic modes at Γ. One soft mode can dominate that part in a cell.", "known_error": "These weren't themselves checked against measurements. In 356 oxide cells both constants were a median 2% above those of a method in VASP, whose static constant erred by about 25% against measured oxides. That one was 1.6 to 1.8 times too high for five of nine films with much La or Zr, and only 0.4 to 0.6 of the four highest measured constants, those of Nb₂O₅, SrTa₂O₆, LaLuO₃ and a bismuth borate.", "electronic_dielectric_constant": 3.17, "static_dielectric_constant": 9.54, "mean_born_charges_e": {"Al": 2.54, "Ca": 2.35, "N": -2.22, "O": -1.94, "Si": 2.89}}, "run_times": ["r²SCAN+rVV10 relaxation, perturbation theory with a field and Allen–Feldman sums in our DFT code (98 atoms): 279 s on 16 vCPUs (AMD EPYC)."]}